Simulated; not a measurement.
{"formula": "AgBiS2", "space_group": "R-3m", "property": "point defect", "of": {"defect": "Bi on S's site"}, "method": {"name": "HSE06 supercell at one k-point, with the atoms held where r²SCAN left them after a search in PBEsol, and corrected for its size", "program": "VASP 6.6.1, with our DFT code for the band gap and the permittivities, and pydefect 0.10.1 for the correction"}, "notes": ["Charges from +3 to −1 were calculated, in a supercell of 48 atoms whose images lie 10.5 Å apart. There, at one mean-value k-point, away from Γ, VASP relaxed 16 defect structures with PBEsol, and then, with r²SCAN, the best at each charge that the defect held. A relaxation stops, often at its first step in the second functional, once it is predicted to gain under 4 meV more in the first or 8 meV in the second, and that gain is counted. One that runs out of steps may have up to 50 meV left. The size correction (after Kumagai and Oba) uses a static permittivity of 34 to 116 by axis.", "Only the nearest neighbours are listed, so longer bonds may be left out.", "The remaining notes are on the crystal's structure and ground state.", "A measured crystal that otherwise matches it is reported with a distortion to a lower symmetry, which the calculated one lacks.", "A real form can lie above another if it is made at high pressure or temperature. DFT can also misrank two forms, as r²SCAN puts rutile above anatase, and hcp Co above bcc.", "r²SCAN puts Cu's and Ag's filled d levels too high, so such a compound's gap is typically 0.6 to 1.1 eV too narrow, and can close.", "With spin–orbit coupling a gap in r²SCAN is usually too narrow, so it needn't be nearer the real one than the gap without."], "values": {"host_band_gap_eV": 1.11, "further_charges_may_be_stable": true}, "structure": {"cell": {"a": 4.027, "c": 19.014}, "sites": [["Ag", "3a", 0, 0, 0], ["Bi", "3b", 0, 0, 0.5], ["S", "6c", 0, 0, 0.2524]], "relaxed_in": "r²SCAN", "starting_structure": "a measured one from the Crystallography Open Database"}, "ground_state": {"method": "r²SCAN", "program": "our DFT code", "energy_above_hull_meV_per_atom": 10, "magnetic_order": "none"}, "notes_on_the_results": {"notes": ["VASP then ran HSE06 on five of the defect's structures and on the perfect cell, with the atoms held. Those are the states that were stable in r²SCAN or might become so, and the hybrid hasn't tested any other charge. The valence-band top is the perfect cell's highest level, moved by r²SCAN's step from its k-point to the true top, and the gap of 1.1 eV is HSE06's by our DFT code. These values leave out spin–orbit coupling, which narrows the ground state's gap by 0.42 eV.", "As the Fermi level rises through the gap, the defect's charge goes from +3 to −1. (+3/−1) lies 0.33 eV above the valence-band top and 0.78 eV below the conduction-band bottom. It takes more than one electron at once (negative U), and there the charge +2 lies 0.09 eV higher, +1 lies 0.13 eV higher and 0 lies 0.07 eV higher.", "Counting from the valence-band top, the study from r²SCAN's energies, in the same gap, has (+3/−1) at 0.34 eV.", "At a charge of −1, it has 3 Ag at 2.86 Å and 3 Bi at 3.08 to 3.11 Å, where S had 3 Ag at 2.79 Å and 3 Bi at 2.84 Å, and lies 0.4 Å off the site. At a charge of +3, it has 2 S at 2.71 to 3.30 Å, 3 Ag at 2.79 to 2.92 Å and 1 Bi at 3.31 Å, where S had 3 Ag at 2.79 Å and 3 Bi at 2.84 Å (of which 2 Bi are now 3.53 to 3.64 Å away), and lies 0.9 Å off the site, and one Ag atom has moved 0.7 Å away from the defect's site.", "The remaining notes are on the crystal's structure and ground state.", "The crystal's relaxation began in space group P-3m1 with 12 atoms in the primitive cell, and ended within 0.03 Å of the higher symmetry of space group R-3m.", "The crystal lies 10 meV per atom above another structure of this formula, one from our own calculations in space group P3_121."], "on_the_method": {"known_error": "This sort of defect wasn't checked systematically, but donors' levels deeper than 0.1 eV were 0.3 eV from measured ones on average, and anion vacancies' 0.5 eV."}}, "run_times": {"this_property": ["Our DFT code, r²SCAN single point (4 atoms, 108 k-points): 5 s on 4 vCPUs (AMD EPYC).", "Our DFT code, HSE06 single point with band energies (4 atoms, 196 k-points, bands at 6 k-points): 70 s on 16 vCPUs (AMD EPYC).", "Our DFT code, HSE06 single point (4 atoms, 196 k-points): 15 s on 16 vCPUs (AMD EPYC).", "Our DFT code, r²SCAN single point with band energies (4 atoms, 196 k-points, bands at 4 k-points): 6 s on 4 vCPUs (AMD EPYC).", "Our DFT code, r²SCAN DFPT Γ-point phonons, permittivity and Born charges with their ground state (4 atoms, 196 k-points, 784-point k-mesh for the density and further k-points of its own for the field's response): 71 s on 4 vCPUs (AMD EPYC).", "Our DFT code, r²SCAN DFPT Γ-point phonons with their ground state (4 atoms, 864 k-points): 16 s on 16 vCPUs (AMD EPYC).", "pydefect, finite-size charge corrections, 21 runs: 2 to 3 s each on 4 vCPUs, summing to 44 s.", "Its runs, timed or not, include those on the perfect crystal, and the semilocal search for the defect's structures."]}}